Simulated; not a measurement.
{"formula": "Bi2Te3", "space_group": "R-3m", "property": "the elastic constants, and the bulk, shear and Young's moduli", "method": {"name": "small strains, starting from the crystal as relaxed in optB88-vdW", "program": "VASP 6.6.1", "run_in": "optB88-vdW", "as_run": ["VASP strained the relaxed crystal, in optB88-vdW."], "by_quantity": ["bulk modulus: optB88-vdW, Hill's mean"], "in_general": "The cell is strained slightly along each independent direction, its atoms are relaxed, and the elastic constants are read from the stresses, in the ground state's own method and magnetic order. The moduli are Hill's means for a dense polycrystal at 0 K. They say how a perfect crystal gives at first, and nothing of when it yields or breaks. Our DFT code, VASP or ABINIT gives the forces and stresses, and our own scripts fit the constants to them. Outside our DFT code they also relax the atoms, and they correct VASP's stress for its cutoff."}, "notes": ["VASP strained the relaxed crystal, in optB88-vdW."], "values": {"bulk_modulus_in_GPa": 27, "shear_modulus_in_GPa": 17, "Young's_modulus_in_GPa": 42}, "structure": {"cell": {"a": 4.449, "c": 31.474}, "sites": [["Bi", "6c", 0, 0, 0.3988], ["Te", "3a", 0, 0, 0], ["Te", "6c", 0, 0, 0.213]], "relaxed_in": "optB88-vdW", "starting_structure": "a measured one from the Crystallography Open Database"}, "notes_on_the_results": {"notes": ["Elastic constants in GPa (atoms relaxed under strains of about 1%, x along a and y in the plane of a and b): C₁₁ = 63.1, C₁₂ = 16.6, C₁₃ = 17.8, C₃₃ = 29.7, C₄₄ = 19.2, C₁₄ = −10.2.", "A polycrystal, by Hill's mean: bulk modulus 27.2 GPa, shear modulus 16.8 GPa, Young's modulus 41.8 GPa, Poisson's ratio 0.24."]}, "run_times": {"this_calculation": ["The learned potential PET-OMat, finite-difference Hessian to precondition DFT's relaxation, 5 runs (5 atoms): 8 to 10 s each on 4 vCPUs (AMD EPYC), summing to 44 s.", "VASP, optB88-vdW relaxation in a fixed cell for the elastic constants, 5 runs (5 atoms, 15×15×15 k-mesh, 3 steps): 10 to 48 min each on 16 vCPUs, summing to 2.3 h.", "VASP, optB88-vdW single point for the elastic constants (5 atoms, 15×15×15 k-mesh): 2.6 min on 16 vCPUs (AMD EPYC).", "Together these used 38 vCPU-hours."]}}